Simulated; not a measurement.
{"formula": "CuC3N3H4Cl", "space_group": "P-1", "property": "spin–orbit splittings at the band edges", "method": {"name": "r²SCAN with spin–orbit coupling", "program": "dft", "known_error": "In our tests on 11 semiconductors with no atom heavier than tellurium, r²SCAN's split-off energies were typically 5% under the measured ones (in Carrier and Wei, arXiv:cond-mat/0403409), while its gaps are usually too narrow, and its spin splittings have had only one test against measurement (Sakano et al., arXiv:1205.3005)."}, "notes": ["The bands, and so the gap, were made self-consistent with spin–orbit coupling, with no atom moved.", "The crystal has an inversion, which with time reversal keeps every level twofold, so no band's spins are split.", "Coordinates of k are in the reciprocal axes of the conventional cell.", "The remaining notes are on the crystal's structure and ground state.", "r²SCAN binds monovalent Cu in halides too weakly against divalent Cu and the metal, by 0.3 to 0.5 eV for each Cu atom in our tests against measurement. So it makes the real CuCl, CuBr and CuI unstable, and halides with less Cu too stable.", "r²SCAN+rVV10 puts Cu's and Ag's filled d levels too high, so such a compound's gap is typically 0.6 to 1.1 eV too narrow, and can close."], "structure": {"cell": {"a": 6.503, "b": 6.576, "c": 6.653, "alpha": 81.19, "beta": 66.52, "gamma": 87.49}, "sites": [["Cu", "2i", 0.0062, 0.2683, 0.4738], ["C", "2i", 0.2579, 0.8032, 0.7881], ["C", "2i", 0.3009, 0.1343, 0.7116], ["C", "2i", 0.456, 0.0472, 0.1063], ["N", "2i", 0.1222, 0.8714, 0.6906], ["N", "2i", 0.1487, 0.0843, 0.6436], ["N", "2i", 0.3739, 0.9626, 0.8023], ["H", "2i", 0.28, 0.6453, 0.8477], ["H", "2i", 0.3065, 0.9628, 0.2288], ["H", "2i", 0.3665, 0.2874, 0.6928], ["H", "2i", 0.4163, 0.2088, 0.077], ["Cl", "2i", 0.2804, 0.533, 0.2952]], "relaxed_in": "r²SCAN+rVV10", "starting_structure": "a measured one from the Crystallography Open Database"}, "values": {"r²SCAN_gap_without_the_coupling_eV": 2.42, "r²SCAN_gap_with_the_coupling_eV": 2.4, "valence_top_at": "zone-boundary point k = (0, 0.5, 0)", "conduction_bottom_at": "zone-boundary point k = (0.5, 0, 0.5)", "valence_spin_splitting_meV": 0, "valence_spin_splitting_coefficient_α_eV_Å": 0, "conduction_spin_splitting_meV": 0, "conduction_spin_splitting_coefficient_α_eV_Å": 0}, "ground_state": {"method": "r²SCAN+rVV10", "program": "dft", "energy_above_hull_meV_per_atom": 238, "magnetic_order": "none"}, "notes_on_the_results": {"notes": ["Without the coupling, neither edge is a threefold level that lies clear of the other bands, so no split-off energy is given.", "The remaining notes are on the crystal's structure and ground state.", "Its volume ends 6% smaller than in the measured structure from which it began. The calculation leaves out thermal and zero-point expansion."]}, "run_times": {"this_property": ["r²SCAN single point (24 atoms, 48 k-points): 16 s on 4 vCPUs (AMD EPYC).", "r²SCAN single point (24 atoms, 150 k-points): 13 s on 16 vCPUs (AMD EPYC).", "r²SCAN single point with band energies, 2 runs (24 atoms, 48 k-points): 8 s (bands at 38 k-points) and 16 s (bands at 156 k-points) on 16 vCPUs (AMD EPYC).", "r²SCAN+SOC single point with band energies (24 atoms, 48 k-points, with a search for the band edges over many further k-points): 17 s on 16 vCPUs (AMD EPYC).", "Together these used 15 vCPU-minutes."]}}